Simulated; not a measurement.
{"subject": "Segregation of B to the coincidence interface of Ir(111) with O-terminated α-quartz SiO2(0001)", "series": ["Guests at the coincidence interface of Ir(111) with O-terminated α-quartz SiO2(0001), in which the guest changes", "B at the interfaces of Ir (fcc), in which the other material or the faces that meet changes"], "method": "Plane-wave PAW r²SCAN, at a cutoff of 570 eV, with no spin–orbit coupling, zero-point energy or entropy. The periodic cell has 146 sites and one guest for every 0.83 nm² of the interface, 9.8 Å from its images. Its size is fixed, and its second interface, whose atoms are held, is 12.7 Å away across the Ir. The learned potential PET-MAD proposed forms at the interface from 100 starts. r²SCAN relaxed 8 of those forms, mostly the likeliest to be lowest. The perfect crystal, in a cell of 108 sites, was searched likewise. The starts had the guest both on sites and in holes, and an atom that it replaces goes to the perfect crystal. One of the forms at the interface came instead from our search for this guest's hops. A guest beside a vacancy wasn't tried, and a large one may lie lower there. Nor was it tried on the sites of the SiO2 or inside that, where it may lie lower. Relaxations ran to 0.015 eV/Å, looser than the program's default, on 6 k-points with a Gaussian smearing of 0.25 eV. Each energy is a single point on 31 k-points, at a smearing of 0.15 eV, with a search for lower electronic states, extrapolated to no smearing. In those the program solves a few k-points and interpolates to the rest, which isn't its default, and the search's trials take a coarser mesh. The other cells' meshes are about as dense. The other methods are such single points on r²SCAN's lowest structures, scaled to their own volume of Ir: PBEsol (510 eV, lengths × 0.9959) and RPBE (510 eV, lengths × 1.011). Neighbours are an element's atoms up to 1.25 times as far as its nearest. A segregation energy is a form's energy less that of the guest's lowest form in the perfect crystal, so a negative one means that the interface binds it. Whether the guest would dissolve or precipitate isn't tested.", "known_errors": "In our tests on 6 cases at interfaces, twice the area moved the lowest segregation energy by 0.04 eV on average (8% of the mean size, and at most 0.11 eV), and the change in the work of separation by 0.07 eV on average (8% of the mean size, and at most 0.18 eV). Harder searches on other potentials found a form over 0.05 eV lower, in the bulk or at the interface, in none of 20 random cases, and on the faces in 4 of 20. None of those tests had a compound wire or SiO2. ", "lab_check": "Too few measurements could be compared to pass or fail our segregation energies at interfaces. Against the only one, a loosely measured enthalpy at Al's interface with Al₂O₃, r²SCAN bound the guest too weakly, by 57% of the measured size.", "clean_interface": {"method": "r²SCAN", "surface_cells_of_wire_and_partner": [13, 4], "angle_between_their_shortest_lattice_vectors_deg": 13.9, "wire_strain_percent": 0, "partner_principal_strains_percent": [-0.4, -0.4], "wire_thickness_A": 12.7, "partner_thickness_A": 11.1, "wire_atoms_in_a_full_layer": 13, "wire_atoms_added_at_the_interface": 0, "wires_outer_layers": [{"atoms": 13, "spacing_from_the_partners_first_layer_A": 1.86}], "pairs_across_the_interface": {"Ir-O": {"shortest_A": 1.94, "within_2.48_A": {"pairs_per_nm2": 14.4, "mean_A": 2.1}}, "Ir-Si": {"shortest_A": 3.01, "within_3.02_A": {"pairs_per_nm2": 1.2, "mean_A": 3.01}}}, "work_of_parting_one_layer_within_the_wire_J_m2": 5.17, "bonds_that_the_partners_bare_face_formed_A": {"O-O": [1.6, 1.61, 1.61, 1.61]}, "partner": "Every layer of it has distorted, by 0.25 to 0.74 Å.", "found_by": "learned potentials' searches over translations and the number of the wire's atoms, with the lowest forms relaxed in r²SCAN. The orientation and termination were chosen, and the interface was kept sharp."}, "doubts": ["Some of these results are doubtful; see the notes after them."], "in_the_perfect_crystal": [{"form": "interstitial", "r²SCAN": {"nearest_site_of_the_clean_cell_A": 1.92, "guest_to_neighbours_A": {"Ir": [2.05, 2.05, 2.05, 2.05, 2.05, 2.05]}, "guest_Voronoi_volume_A3": 8.6, "largest_move_of_the_host_A": 0.13, "guest_Bader_charge_e": 0.39}}, {"form": "in place of Ir", "r²SCAN": {"site_without_the_guest": {"neighbours": "12 Ir at a mean 2.72 Å", "Voronoi_volume_A3": 14.2}, "guest_off_that_site_A": 1.4, "guest_to_neighbours_A": {"Ir": [2.04, 2.04, 2.04, 2.04, 2.45]}, "guest_Voronoi_volume_A3": 12.5, "largest_move_of_the_host_A": 0.07, "guest_Bader_charge_e": 0.48, "above_the_lowest_eV": 0.61}}], "at_the_interface": [{"form": "interstitial, 1.4 Å from the plane, towards the SiO2", "such_places_per_nm2": 1.2, "note": "The boundary slid or rebuilt around the guest, so this energy belongs to the cell's coverage and not to a lone atom.", "r²SCAN": {"nearest_site_of_the_clean_cell_A": 1.56, "guest_to_neighbours_A": {"O": [1.38, 1.39, 1.4]}, "guest_Voronoi_volume_A3": 7.7, "largest_move_of_the_host_A": 1.53, "guest_Bader_charge_e": 2.43, "segregation_energy_eV": -4.13}}, {"form": "interstitial, 0.8 Å from the plane, towards the SiO2", "such_places_per_nm2": 1.2, "r²SCAN": {"nearest_site_of_the_clean_cell_A": 1.25, "guest_to_neighbours_A": {"O": [1.34, 1.4]}, "guest_Voronoi_volume_A3": 9.5, "largest_move_of_the_host_A": 1.41, "guest_Bader_charge_e": 1.76, "segregation_energy_eV": -4.01}}, {"form": "interstitial, 1.0 Å from the plane, towards the SiO2", "such_places_per_nm2": 1.2, "r²SCAN": {"nearest_site_of_the_clean_cell_A": 1.2, "guest_to_neighbours_A": {"O": [1.34, 1.38]}, "guest_Voronoi_volume_A3": 10.3, "largest_move_of_the_host_A": 1.37, "guest_Bader_charge_e": 1.89, "segregation_energy_eV": -3.77}}, {"form": "interstitial, 1.0 Å from the plane, towards the SiO2", "such_places_per_nm2": 1.2, "r²SCAN": {"nearest_site_of_the_clean_cell_A": 1.58, "guest_to_neighbours_A": {"O": [1.35, 1.42]}, "guest_Voronoi_volume_A3": 9.8, "largest_move_of_the_host_A": 1.36, "guest_Bader_charge_e": 1.84, "segregation_energy_eV": -3.73}}, {"form": "interstitial, 0.9 Å from the plane, towards the SiO2", "such_places_per_nm2": 1.2, "r²SCAN": {"nearest_site_of_the_clean_cell_A": 1.42, "guest_to_neighbours_A": {"O": [1.36, 1.41]}, "guest_Voronoi_volume_A3": 9.6, "largest_move_of_the_host_A": 1.07, "guest_Bader_charge_e": 1.84, "segregation_energy_eV": -3.36}}, {"form": "interstitial, 0.8 Å from the plane, towards the SiO2", "such_places_per_nm2": 1.2, "r²SCAN": {"nearest_site_of_the_clean_cell_A": 1.54, "guest_to_neighbours_A": {"O": [1.35, 1.42]}, "guest_Voronoi_volume_A3": 9.2, "largest_move_of_the_host_A": 1.17, "guest_Bader_charge_e": 1.69, "segregation_energy_eV": -3.13}}, {"form": "off its site, 0.7 Å from the plane, towards the SiO2, with one Ir site left empty 1.8 Å away", "such_places_per_nm2": 1.2, "r²SCAN": {"site_without_the_guest": {"neighbours": "2 O at a mean 2.15 Å and 9 Ir at a mean 2.79 Å", "Voronoi_volume_A3": 13.6}, "guest_off_that_site_A": 1.79, "guest_to_neighbours_A": {"O": [1.37, 1.4]}, "guest_Voronoi_volume_A3": 11.0, "largest_move_of_the_host_A": 1.35, "guest_Bader_charge_e": 1.74, "segregation_energy_eV": -2.67}}], "lowest_form": {"segregation_energy_eV": {"r²SCAN": -4.01, "PBEsol": -3.76, "RPBE": -3.59}, "agreement": "The methods agree on the sign. In r²SCAN, PBEsol and RPBE the interface binds the guest. They span 0.42 eV, or 10% of the largest."}, "cohesion": {"method": "The cell is parted between its two materials by 13 Å of vacuum, with a dipole correction, and relaxed. The change in the work of separation is the guest's energy on the faces less that in its lowest form at the interface (Rice and Wang's measure), so a positive one strengthens it and a negative one embrittles it. This is ideal brittle parting, with no plasticity, and it matters only as far as the guest gathers there. r²SCAN relaxed 2 of the potential's forms on the faces. The two materials stay joined at the cell's second interface.", "lab_check": "This sort missed its lab check, of the sign of a guest's effect on adhesion. With the guest in the lowest form that counted on either face, r²SCAN (in some cases r²SCAN+rVV10) had the right sign in 12 of 13 cases where it lowers a measured adhesion, and in 6 of 11 where it raises one (3 of 11 before we found values on oxides' faces unsound, and stopped counting them). With the guest kept on the wire's face those were 9 of 13 and 9 of 11. Most of the measurements are loose, and a bare face can be far more reactive than a real one.", "doubts": ["The bare oxygen-rich face is far more reactive than a real one, and the lowest way of pairing its oxygens wasn't searched for.", "Some of these results are doubtful; see the notes after them."], "with_the_guest_on_the_face_of_the_wire": {"form": "added, 1.2 Å beyond the outermost plane of the face of Ir", "r²SCAN": {"guest_to_neighbours_A": {"Ir": [2.0, 2.01, 2.01]}, "largest_move_of_the_host_A": 0.12, "guest_Bader_charge_e": 0.49, "change_in_work_function_eV": -0.01, "segregation_energy_eV": -1.37}, "change_in_work_of_separation_eV_per_guest": {"r²SCAN": 2.64, "PBEsol": 2.45, "RPBE": 2.47}, "at_this_coverage": {"r²SCAN": {"J_m2": 0.51, "percent_of_the_clean_work": 14.6}}, "agreement": "The methods agree on the sign. In r²SCAN, PBEsol and RPBE it raises the work of this parting, which may not be the easiest. They span 0.19 eV, or 7% of the largest."}, "with_the_guest_on_the_face_of_the_other_material": "No value is given. That parting may be the easier one.", "notes_on_the_results": {"doubts": ["So its faces are metastable, and the value of a guest that disturbs them is unsure by up to about 3.6 eV."]}}, "structure": {"about": "The lowest form at the interface, relaxed in r²SCAN, in Å, from the guest outwards. The interface is normal to z.", "cell": [[9.515, 2.354, 0.0], [-6.797, 7.063, 0.0], [0.9, 0.048, 23.887]], "atoms": "B 0.00 0.00 0.00; O 0.82 -0.25 1.03; O -0.95 1.02 0.16; Ir -0.06 -0.95 -1.84; Ir 1.31 1.36 -1.87; Si 1.88 -1.47 1.29; Ir -1.44 1.33 -1.89; Si -1.03 2.41 1.09; O -2.75 -1.07 0.22; O 2.25 -2.19 -0.12; O 0.39 2.59 1.78; Ir 2.67 -1.01 -1.82; O -1.49 -1.99 2.34; Ir -2.78 -1.01 -1.76; O 1.14 -2.55 2.21; Si -2.40 -2.41 1.07; O -2.14 2.04 2.16; O -1.51 -3.41 0.16; O 1.24 0.72 3.52; O -1.33 3.60 0.03; O 3.20 -0.86 1.95; Si 1.41 2.23 2.98; Ir 1.35 -3.31 -1.80; Si -0.18 -2.50 3.14; Ir -1.42 -3.34 -1.78; Ir -0.10 3.71 -1.79; Ir 1.30 -0.21 -4.01; Ir -1.44 -0.23 -4.01; O 4.03 1.52 0.24; O 2.91 2.44 2.46; Ir -0.06 2.15 -4.01; O 0.06 -1.45 4.33; Ir 4.01 1.37 -1.73; Ir -4.12 1.39 -1.84; Ir -0.08 -2.60 -3.97; Si -3.55 1.56 2.79; Si 0.52 0.02 4.77; Ir -2.74 3.69 -1.84; O -3.47 0.15 3.56; O -4.59 1.42 1.55; Ir 2.67 2.16 -3.96; Ir -2.78 2.14 -4.00; O -0.75 0.90 5.21; O 1.07 3.20 4.22; Si 4.62 -0.95 2.70; O -0.39 -3.98 3.69; Ir 2.67 -2.58 -4.00; Ir -2.77 -2.56 -3.97; Ir 4.00 -0.19 -3.95; Ir -4.15 -0.23 -3.93; Ir 5.35 -1.00 -1.86; Si -5.86 0.51 1.08; O 5.80 -0.83 1.62; O 4.75 0.22 3.80; Ir 1.28 4.50 -3.92; O -3.87 2.71 3.89; Si -4.04 -0.94 4.60; O 1.56 -0.08 6.01; Ir -0.07 0.58 -6.21; O 4.67 -2.38 3.46; O -2.77 -1.48 5.44; O 2.84 -2.25 5.39; Ir 1.29 -1.77 -6.19; Ir -1.43 -1.78 -6.19; Si -1.08 2.02 6.32; O -1.88 3.22 5.62; Ir 2.66 0.58 -6.18; Si 3.85 -3.21 4.58; Ir -2.80 0.58 -6.19; Si 1.67 4.55 4.86; Ir 1.29 2.93 -6.19; O -6.84 1.42 0.17; Ir -1.43 2.93 -6.19; Ir -5.53 2.16 -3.93; Si 2.49 -1.26 6.61; Ir 5.38 -2.55 -4.03; Ir -6.86 1.38 -1.78; Si -2.21 -2.67 6.37; O -0.66 -2.54 6.82; Ir -0.07 -4.15 -6.20; O 0.26 2.53 7.05; Ir 4.00 -1.78 -6.19; O -5.18 -0.32 5.57; Ir -4.15 -1.76 -6.19; O -2.01 1.32 7.44; Ir -4.16 2.94 -6.20; O 3.85 -0.62 7.18; O 1.70 -2.02 7.79; Ir -5.52 0.58 -6.18; Ir -0.08 -1.00 -8.41; O 2.77 2.28 7.72; Si 0.22 -2.55 8.18; Ir 1.27 1.36 -8.43; Si 1.26 2.17 8.27; Ir -1.44 1.37 -8.43; O -4.60 1.43 7.40; Si -5.81 0.70 6.65; Ir 2.64 -0.98 -8.41; Ir -2.80 -0.99 -8.42; Si -3.31 1.59 8.32; O 0.98 0.77 9.03; O -6.69 1.83 5.92; Ir 1.27 -3.35 -8.41; Ir -1.43 -3.34 -8.42; Ir -0.07 3.72 -8.40; O 7.24 -1.71 5.53; O -0.59 -1.53 9.16; Ir 6.73 -1.77 -6.20; Ir 4.00 1.37 -8.39; Ir -4.16 1.37 -8.40; Ir -2.80 3.72 -8.43; Si 4.96 -0.60 8.33; O 0.43 -3.94 9.00; O 6.41 -0.38 7.69; Ir 5.36 -0.99 -8.42; O 0.97 3.35 9.43; O -3.28 0.44 9.49; O -3.31 3.00 9.10; O 4.72 0.66 9.37; O 5.01 -1.95 9.20; Ir 1.27 -0.17 -10.66; Ir -1.44 -0.17 -10.68; Ir -0.08 2.16 -10.60; Ir -0.10 -2.53 -10.65; Ir -6.88 1.37 -8.42; Ir 0.85 0.64 11.03; Ir 2.63 2.18 -10.66; Ir -0.57 -1.67 11.08; Ir 2.61 -2.55 -10.62; Ir -2.80 2.18 -10.67; Ir -1.96 0.63 11.11; Ir 3.98 -0.20 -10.58; Ir -2.80 -2.53 -10.67; Ir -4.17 -0.19 -10.57; Ir 2.17 -1.70 11.13; Ir -0.50 2.98 11.11; Ir 3.55 0.61 11.08; Ir 2.17 3.01 11.11; Ir 0.76 -4.03 10.99; Ir -3.33 -1.77 11.13; Ir -3.30 3.03 11.07; Ir -4.62 0.64 11.12; Ir 5.35 -2.55 -10.59; Ir -5.54 2.18 -10.68; Ir 4.89 -1.77 11.15; Ir -8.22 2.18 -10.61; Ir 7.60 -1.69 11.15"}, "notes_on_the_results": {"doubts": ["A form at the interface that relaxed about 0.1 eV lower isn't counted, since in it the host slid or rebuilt.", "A form that counts at the interface moves three or more of the host's atoms by over 0.6 Å in this narrow cell, so its energy may depend on the coverage. "]}, "run_times": ["relaxations with the learned potential PET-MAD, which propose the guest's sites, 4 runs (108 to 146 atoms): 107 to 1,180 s each on 16 vCPUs (AMD EPYC, AMD EPYC 9755, Intel Xeon).", "r²SCAN relaxation, 3 runs (108 to 109 atoms): 135 to 345 s each on 8 vCPUs (AMD EPYC).", "r²SCAN single point, with a search for lower electronic states, in the DFT code, 3 runs (108 to 109 atoms): 302 to 504 s each on 16 vCPUs (AMD EPYC).", "PBEsol stresses of the perfect crystal, for its lattice, in the DFT code (1 atoms): 5 s on 16 vCPUs (AMD EPYC).", "PBEsol single point, with a search for lower electronic states, in the DFT code (109 atoms): 189 s on 16 vCPUs (AMD EPYC).", "PBEsol single point, with a search for lower electronic states, in the DFT code, 3 runs (108 to 146 atoms): 22 to 30 s each on one H200.", "RPBE stresses of the perfect crystal, for its lattice, in the DFT code (1 atoms): 5 s on 16 vCPUs (AMD EPYC).", "RPBE single point, with a search for lower electronic states, in the DFT code (109 atoms): 175 s on 16 vCPUs (AMD EPYC).", "RPBE single point, with a search for lower electronic states, in the DFT code, 6 runs (108 to 147 atoms): 26 to 38 s each on one H100.", "r²SCAN relaxation, 11 runs (146 to 147 atoms): 18 to 39 s each on one H100.", "r²SCAN relaxation, 9 runs (146 to 147 atoms): 558 to 1,324 s each on 16 vCPUs (AMD EPYC, AMD EPYC 9755, Intel Xeon, Intel Xeon 6975P-C).", "r²SCAN single point, with a search for lower electronic states, in the DFT code, 4 runs (146 to 147 atoms): 50 to 72 s each on one H200.", "r²SCAN single point, with a search for lower electronic states, in the DFT code, 7 runs (146 to 147 atoms): 49 to 77 s each on one H100.", "PBEsol single point, with a search for lower electronic states, in the DFT code, 3 runs (147 atoms): 23 to 45 s each on one H100.", "r²SCAN relaxation (146 atoms): 22 s on one H200."]}